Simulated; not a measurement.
{"formula": "Sn4As3Se", "space_group": "C2/m", "property": "relaxed structure and formation energy", "method": {"name": "r²SCAN+rVV10", "program": "dft"}, "notes": ["A learned potential took the relaxation's first steps, and DFT finished it. No distortion of lower symmetry was looked for, except any that an order of spins or orbitals brings, so the crystal may be unstable against one.", "The values with spin–orbit coupling rest on a further run, with no atom moved. All the others leave it out.", "The hull is built from a list of measured and predicted phases of these elements, in the same method. Most of those were relaxed by a learned potential and then loosely by DFT, which in a few left the potential's cell as it was.", "The states at the Fermi level are averaged over about 0.1 eV.", "A label such as Sn1 counts that element's sites, in the structure's order.", "The formation energy is relative to grey Sn, grey As and trigonal Se.", "Our list of phases has no other structure of this formula, so none was compared."], "values": {"formation_energy_eV_per_atom": -0.156, "energy_above_hull_meV_per_atom": 34, "cohesive_energy_eV_per_atom": 3.37, "band_gap_eV": 0.0, "states_at_fermi_level_per_eV_per_atom": 0.45, "unenhanced_sommerfeld_coefficient_mJ_per_K2_per_mol_of_atoms": 1.07, "density_g_per_cm3": 6.7, "volume_Å3_per_atom": 24.13, "magnetic_order": "none", "formation_energy_with_spin_orbit_eV_per_atom": -0.15, "band_gap_with_spin_orbit_eV": 0.0, "states_at_fermi_level_with_spin_orbit_per_eV_per_atom": 0.46, "dimensions_of_bonding": 3, "is_polar": false, "nearest_neighbours_Å": {"Sn–As": 2.85, "Sn–Se": 2.94}, "neighbours": {"Sn1": "4 As (1 at 2.85, 2 at 2.86 and 1 at 2.87 Å) and 2 Se at 2.97 Å [SnAs₄Se₂ octahedron]", "Sn2": "5 As (1 at 2.86, 2 at 2.87 and 2 at 2.88 Å) and 1 Se at 2.94 Å [SnAs₅Se octahedron]", "As1": "6 Sn (2 at 2.87 and 4 at 2.88 Å)", "As2": "6 Sn (1 at 2.85, 3 at 2.86 and 2 at 2.87 Å)", "Se": "6 Sn (2 at 2.94 and 4 at 2.97 Å)"}, "shortest_distances_of_other_pairs_Å": {"Sn–Sn": 3.97}, "lowest_mixture_of_other_formulas": [{"formula": "SnAs", "space_group": "I4mm", "share_of_atoms": 0.75, "formation_energy_eV_per_atom": -0.094, "structure_is_by_analogy": true}, {"formula": "SnSe", "space_group": "Pnma", "share_of_atoms": 0.25, "formation_energy_eV_per_atom": -0.478, "structure_is_from": "the Materials Project"}], "energy_above_that_mixture_meV_per_atom": 34}, "structure": {"cell": {"a": 13.593, "b": 4.084, "c": 7.073, "beta": 100.48}, "sites": [["Sn", "4i", 0.131, 0, 0.3673], ["Sn", "4i", 0.3735, 0, 0.116], ["As", "2a", 0, 0, 0], ["As", "4i", 0.2446, 0, 0.7478], ["Se", "2d", 0, 0.5, 0.5]], "relaxed_in": "r²SCAN+rVV10", "before_relaxation": {"source": "a calculated one from the Alexandria database", "space_group": "P1", "cell": {"a": 4.269, "b": 7.132, "c": 7.142, "alpha": 100.6, "beta": 92.99, "gamma": 103.45}, "sites": [["Sn", "1a", 0, 0, 0], ["Sn", "1a", 0.228, 0.485, 0.7522], ["Sn", "1a", 0.4808, 0.9886, 0.5178], ["Sn", "1a", 0.7315, 0.4745, 0.2641], ["As", "1a", 0.1758, 0.2546, 0.3691], ["As", "1a", 0.6734, 0.2729, 0.8742], ["As", "1a", 0.9228, 0.76, 0.6165], ["Se", "1a", 0.4427, 0.7665, 0.1191]]}}, "notes_on_the_results": {"notes": ["The crystal's relaxation began in space group P1 with 8 atoms in the primitive cell, and ended within 0.03 Å of the higher symmetry of space group C2/m.", "Through its 4 As and 2 Se, Sn1 shares edges with 12 Sn, and corners with 6 Sn (Sn–As/Se–Sn 175 to 180°). Through its 5 As and 1 Se, Sn2 shares edges with 12 Sn, and corners with 6 Sn (Sn–As/Se–Sn 175 to 180°).", "No moments survive from a start with parallel spins."], "on_the_method": {"known_error": "On compounds with a large volume per atom in our tests, it missed measured formation enthalpies by 0.06 eV per atom and volumes by 1.7% on average. Its competing phases and elements may have used any of our builds. Put on one zero, their energies agreed within 0.13 meV per atom in nine of ten, but about one magnetic run in fifty ended in another state."}}, "run_times": {"relaxation_and_ground_state": ["The learned potential PET-MAD, first guess at the structure, which DFT may not use (8 atoms): 15 s on 4 vCPUs (AMD EPYC).", "r²SCAN+rVV10 single point (8 atoms, 54 k-points, spin-polarised): 26 s on 4 vCPUs (AMD EPYC).", "r²SCAN+rVV10 single point, 2 runs (8 atoms, 200 k-points, light settings): 9 s and 13 s (spin-polarised) on 16 vCPUs (AMD EPYC).", "r²SCAN+rVV10 relaxation, 3 runs (8 atoms): from 23 s (216 k-points, 6 steps) to 65 s (432 k-points, 6 steps) on 16 vCPUs (AMD EPYC), summing to 2.1 min.", "r²SCAN+rVV10 single point with band energies (8 atoms, 240 k-points, bands at 516 k-points): 25 s on 16 vCPUs (AMD EPYC).", "r²SCAN+rVV10 single point with density of states (8 atoms, 96 k-points, 768-point k-mesh for the density of states): 17 s on 16 vCPUs (AMD EPYC).", "r²SCAN+rVV10+SOC single point with density of states (8 atoms, 96 k-points, 768-point k-mesh for the density of states): 67 s on 16 vCPUs (AMD EPYC).", "Together these used 71 vCPU-minutes."]}}